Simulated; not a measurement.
{"formula": "PtO2", "space_group": "P-3m1", "property": "one free layer's structure and bands, and the energy to peel it off the crystal", "method": {"name": "r²SCAN+rVV10, with HSE06 for the gap that is marked so", "program": "dft", "known_error": "In our tests its exfoliation energies lay within the wide scatter of measurements for three crystals and 35% under the one measurement for a fourth, the gaps of 11 monolayers were on average a fifth narrower than tunnelling spectra give on a substrate (which itself narrows them), and the ionisation energies of three dichalcogenides were within 0.15 eV of the usual values on a substrate, so that with the narrow gaps their affinities came out 0.4 to 0.6 eV too large, while wide-gap BN's ionisation energy was 1.5 eV too small. Those tests were all without HSE06."}, "notes": ["The layer's other figures leave out spin–orbit coupling.", "The shortest contact between the crystal's layers is O–O.", "The layer was relaxed with about 14 Å of vacuum between its images, keeping its symmetry, and wasn't tested for distortions or unstable vibrations. Its cell is converged to about 0.3% by its stress, with any steps made between relaxations in fixed cells.", "The space group and the ground state are the bulk crystal's, as are the sizes of the errors in the later notes, though their warnings about the method hold for the layer too.", "The remaining notes are on the crystal's structure and ground state.", "A real form can lie above another if it is made at high pressure or temperature. DFT can also misrank two forms, as r²SCAN puts rutile above anatase, and hcp Co above bcc.", "In our tests on compounds of Rh, Ir, Pd, Pt or Au with oxygen or a halogen, the gap in r²SCAN+rVV10 was typically 30 to 50% narrower than HSE06's, which may itself be too wide."], "caution": "Some of these results are doubtful; see the notes after them.", "values": {"exfoliation_energy_meV_per_Å2": 30.0, "exfoliation_energy_meV_per_atom": 84, "layer_band_gap_eV": 2.13, "layer_gap_is_direct": false, "layer_least_direct_gap_eV": 2.61, "layer_valence_top_at": "a point 0.2 of the way from Γ to M", "layer_conduction_bottom_at": "a point 0.7 of the way from Γ to M", "layer_band_gap_hse06_eV": 3.47, "layer_band_gap_with_spin_orbit_eV": 2.14, "layer_ionisation_energy_eV": 7.29, "layer_electron_affinity_eV": 5.16, "layer_magnetic_order": "none", "layer_thickness_between_outermost_nuclei_Å": 1.89, "layer_strain_when_freed_percent": -0.5, "layer_spacing_in_the_crystal_Å": 4.02, "shortest_contact_between_layers_Å": 2.82}, "structure": {"free_layer": {"layer_group_in_its_standard_setting": "p-3m1", "cell": {"a": 3.107, "b": 3.107, "gamma": 120.0}, "columns": ["element", "x", "y", "height_Å"], "atoms": [["Pt", 0.0, 0.0, 0.0], ["O", 0.3333, 0.6667, -0.945], ["O", 0.6667, 0.3333, 0.945]], "relaxed_in": "r²SCAN+rVV10"}, "bulk_crystal": {"cell": {"a": 3.122, "c": 4.024}, "sites": [["Pt", "1a", 0, 0, 0], ["O", "2d", "1/3", "2/3", 0.2308]], "relaxed_in": "r²SCAN+rVV10", "starting_structure": "a calculated one from the Materials Project"}}, "ground_state": {"method": "r²SCAN+rVV10", "program": "dft", "energy_above_hull_meV_per_atom": 69, "magnetic_order": "none"}, "notes_on_the_results": {"notes": ["Where the edges lie is less sure than the gap, since other valleys may come close.", "In HSE06, by the DFT code, at the same positions and without spin–orbit coupling, the layer's gap is 3.47 eV, indirect by 0.47 eV. The crystal's gap in HSE06 is 2.97 eV.", "In the DFT code's r²SCAN+rVV10, the layer's gap is 2.14 eV with spin–orbit coupling and 2.13 eV without.", "The remaining notes are on the crystal's structure and ground state.", "The crystal lies 69 meV per atom above another structure of this formula, a measured one (COD 1530633) in space group Pnnm."]}, "run_times": {"this_property": ["r²SCAN+rVV10 single point, 8 runs (3 atoms): from 4 s to 7 s (both of those: 448 k-points) on 4 vCPUs (AMD EPYC), summing to 45 s.", "r²SCAN+rVV10 relaxation in a fixed cell, 3 runs (3 atoms, 64 k-points, cell with vacuum, 4 steps): 7 to 8 s each on 4 vCPUs (AMD EPYC), summing to 22 s.", "r²SCAN+rVV10 single point with band energies, 6 runs (3 atoms, 64 k-points, cell with vacuum): from 6 s (bands at 12 k-points) to 8 s (bands at 73 k-points) on 4 vCPUs (AMD EPYC), summing to 40 s.", "HSE06 single point with band energies, 2 runs (3 atoms, bands at 4 k-points): 7 s (288 k-points) and 11 s (144 k-points) on 16 vCPUs (AMD EPYC).", "r²SCAN+rVV10+SOC single point with band energies (3 atoms, 98 k-points, bands at 13 k-points, cell with vacuum): 9 s on 4 vCPUs (AMD EPYC).", "Together these used 13 vCPU-minutes."]}}